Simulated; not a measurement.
{"title": "A matched pair for the selective deposition of Mo: MoO₂Cl₂, with IMe as the inhibitor, on Mo(110) and on SiO₂", "precursor": "MoO₂Cl₂ [dichlorodioxomolybdenum]", "inhibitor": "IMe [1,3-dimethylimidazol-2-ylidene]", "co-reactant": "H₂ [hydrogen]", "series": ["Selective deposition: MoO₂Cl₂ [dichlorodioxomolybdenum], after each inhibitor, on two surfaces. The first is bare Mo(110), and the second is amorphous SiO₂ with 4.1 OH per nm²"], "method": "Plane-wave PAW DFT, on periodic slabs. Learned potentials quenched any glass and proposed the poses and paths, and r²SCAN+rVV10 refined the lowest, so it gives the structures, bond lengths and charges. The other functionals' energies are single points on those structures, with hybrids only where the slab has a gap. A lower pose or path may exist, and only a few sorts of first reaction were searched. On a layer those were up to three sorts at what is left of the surface, and one attack on the inhibitor.", "known_errors": "Such calculations failed our test of whether they predict a measured selectivity. A kinetic rule, which we fixed beforehand, turned their energies into a call of growth on one surface, on the other, or with no selectivity. It was right for 22 of 50 published cases (44%), where always saying “no selectivity” is right for 25. Of the 25 selective cases it got 6 and had 3 backwards, and it called 9 of the other 25 selective. Where all the functionals agreed it was right for 19 of 38. On 24 further cases it got 11, as does that same guess. This tests the slabs, the energies and that rule together, and says nothing of any one energy's accuracy. The simpler comparisons of rates that are given here weren't tested themselves, and neither they nor the methods' agreement should be read as a forecast of whether or where a film grows. Each surface is one small, ideal patch, which is taken to stay as it is. A rate is that of the most reactive site that was found, however scarce, so a face with few such sites can seem as reactive as one with many. Steps, grain boundaries, dirt, later reactions, the precursor's decomposition in the gas and the growth of nuclei are left out, so a ratio of first steps' rates isn't a film's selectivity. This method's transition states missed our check against measurements: r²SCAN+rVV10 put 18 of 19, mostly of small molecules on silicon and metals, lower against the gas than experiments do, and was off by 0.38 eV on average (76% of their mean size, or 3.7 decades in a rate at 250 °C), and rev-vdW-DF2 by 0.30 eV (59%). A second check judged r²SCAN+rVV10's mean errors by pass marks that we fixed beforehand. Its measurements are mostly of small molecules, and its desorptions mostly of weakly bound ones, near 200 K. The 55 free-energy barriers to desorption from metals were 22% off, mostly too high, which passes, but is no better than guessing one value for all (rev-vdW-DF2 was 30% off, mostly too low, and misses). Without Au and Ag r²SCAN+rVV10's error is 32%, which would miss. The 31 on bare oxides and graphite were 18% off, which passes (rev-vdW-DF2 was 29% off, and misses). The 20 prefactors of desorption were 1.5 decades off, mostly too high, which only just passes, but is no better than guessing one value for all. The 16 free-energy barriers to a first reaction on metals were 26% off, mostly too low, which misses (rev-vdW-DF2 was 26% off, mostly too low, and misses). The 14 free-energy barriers to a layer's decomposition on metals were 51% off, mostly too high, which misses, and is no better than guessing one value for all (rev-vdW-DF2 was 50% off, and misses). The worst was four times too high, in a perfect layer that left its fragments no free site, and 3 more layers gave no value. The 10 chances that a precursor reacts at a collision were 4.2 decades off, too high in 8, which misses, and is no better than guessing one value for all (rev-vdW-DF2 was 4.0 decades off, too high in 8, and misses). About half of those references are our estimates from the dose that saturates a face, whereas the calculation is for its best site. The 12 chances that H₂ or CH₄ reacts at a collision with a metal were 1.6 decades off, too high in 12, which passes (rev-vdW-DF2 was 1.0 decades off, too high in 10, and passes). The 43 full layers' densities were 27% off, which misses. On metals the outcome was right for 42 of 43 molecules that react on heating, and 18 of 27 that leave whole, which misses. Another 5 of its slowest cases hadn't ended. No rate was checked for a precursor of Mo, Ru or Hf, on a native oxide, or for any precursor on a layer. The SiO₂ slab isn't in its lowest form. The values here count from the slab as it was prepared, unless they say otherwise.", "definitions": "Energies are electronic ones, in eV, with no zero-point term. A binding energy, a top and a reaction energy count from the surface and the molecule apart, and are negative where they lie lower. A reaction's top is its highest saddle, or what stands in for one, and its products may lie higher still. Its barrier is that top above the whole molecule's bound state, as it's given. No barrier was searched between that state and the gas or a path's start, so the desorption barrier is taken as the binding's size. A reaction's values are those of the site where its path was followed, and its product may lie lower at another. A table of the fastest reaction's rates takes each method's own fastest at each temperature. But on a layer each reaction's way in from the gas was followed too, and gives the top where it's the harder step. A layer's loss counts from the intact layer, with any co-reactant apart. It's that of one of the better-held molecules, so a weaker one may go sooner, and the last ones later. A method that has no value for it is given r²SCAN+rVV10's in the fates. Those and the uptakes are a freshly dosed layer's, before any co-reactant. A star marks what is bound to the surface, and ·H a molecule or ligand that has taken up a hydrogen.", "rates": {"about": "Rates are by transition-state theory, from each named method's energies on r²SCAN+rVV10's structures, with a value for each temperature. The spread is the range of the methods' logarithms. rev-vdW-DF2 and optB88-vdW are close kin, so their agreement shows little. Gases are ideal, with their translation, rigid rotation, symmetry number and spin. Calculated vibrations are r²SCAN+rVV10's harmonic ones, of the whole molecule and of the surface's light atoms that it engages. A small imaginary one counts as real, and any under 50 cm⁻¹ is raised to that. Vibrations from the clean face are r²SCAN+rVV10's harmonic ones for the same sort of state without the inhibitor, so they leave out any entropy that crowding takes. Estimated vibrations come from a rule of ours, which turns a gas's rigid motions into soft vibrations and is fitted to calculated ones, so their prefactors are only typical ones. On 919 calculated states, most of them outside that fit, it misses the free energy's thermal part by 12% on average (about 13-fold in a rate at 280 °C), and by far more with bulky ligands, so it's shifted to match a like calculated state where there is one. Every site is taken to cover 0.2 nm², to match the calculated one, to ignore its neighbours and to trap each molecule that strikes it while it's empty. Desorption follows from that by detailed balance. “At once” marks a constant over kT/h, about 10¹³ s⁻¹, where this theory fails and no spread is given. A reaction's rate is how fast an unreacted site is converted for good, if that were its only reaction. A product can fall back until its by-product leaves, or until a further step uses it up, which is assumed to take a second. Only the time that a site spends unreacted is counted, so a rate can exceed that step's. A reaction with no barrier, whose product lies below the bound molecule, is taken straight from the gas, with no wait as that molecule, so its rate is an upper limit. A layer's group that leaves as a molecule counts as lost only once it's in the gas. An H atom that splits off an arriving molecule on a metal is assumed not to return. The rate includes the wait for a molecule, so it can't exceed the collisions, and methods that all reach that limit may still differ on the barrier. Tunnelling, other conformers and a weakly bound molecule's free gliding are left out, so the spread isn't the whole error. These are single steps on an ideal face, and not rates of growth.", "celsius": [250, 400, 550], "pressures_Pa": {"precursor": 10, "inhibitor": 100, "co-reactant": 100}}, "surfaces": {"Mo(110)": {"is": "bare Mo(110)", "work_function_eV": {"r²SCAN+rVV10": 4.74}}, "SiO₂": {"is": "amorphous SiO₂ with 4.1 OH per nm²", "note": "This is one patch of 1.5 nm² of one glass, whose sites differ from each other and from other patches'. It has strained small rings, and hollows about 5 Å deep.", "slab's_band_edges_from_the_vacuum_eV": {"r²SCAN+rVV10": {"highest_filled": -8.15, "lowest_empty": -1.93}}}}, "precursor_on_the_clean_surfaces": {"Mo(110)": {"cell": "1.12 nm², 64 atoms before the gas, 3×3 k-points and 540 eV", "doubts": ["Some of these results are doubtful; see the notes after them."], "whole_molecule": {"held_by": "4 bonds between its Mo and the face's Mo, 4 bonds between its O and the face's Mo and 5 bonds between its Cl and the face's Mo", "shortest_distances_Å": {"its Mo to the face's Mo": 2.39, "its O to the face's Mo": 1.91, "its Cl to the face's Mo": 2.51}, "its_most_stretched_bond": "Mo–Cl, by 27%", "bader_charge_of_the_bound_molecule_e": -2.42, "binding_energy_eV": {"r²SCAN+rVV10": -5.06, "rev-vdW-DF2": -4.54, "optB88-vdW": -4.52, "spread": "0.54 eV (11%)"}, "vibrations": "calculated", "desorption": {"log10_prefactor_per_second_at_400_C": 17.6, "log10_rate_constant_per_second": {"r²SCAN+rVV10": [-30.1, -19.5, -12.7], "rev-vdW-DF2": [-25.1, -15.5, -9.5], "optB88-vdW": [-24.9, -15.4, -9.4], "spread": [5.2, 4.1, 3.3]}}}, "fastest_reaction_by_r²SCAN+rVV10_at_400_C": {"equation": "MoO₂Cl₂ → MoO₂Cl* + Cl*", "doubts": ["Some of these results are doubtful; see the notes after them."], "sort": "scission of its Mo–Cl bond", "bader_charge_of_the_gas's_atoms_at_its_end_e": -2.71, "reaction_energy_eV": {"r²SCAN+rVV10": -5.98, "rev-vdW-DF2": -5.35, "optB88-vdW": -5.3, "spread": "0.68 eV (11%)"}, "vibrations": "calculated", "notes_on_the_results": {"doubts": ["No barrier was found on the path to its product, so its rate is an upper limit.", "Its reaction energy is that of a lower form of the product, to which no way was calculated."]}}, "log10_rate_of_the_fastest_reaction_per_site_per_second": {"r²SCAN+rVV10": [4.2, 4.2, 4.1], "rev-vdW-DF2": [4.2, 4.2, 4.1], "optB88-vdW": [4.2, 4.2, 4.1], "spread": [0.0, 0.0, 0.0]}, "other_reactions": [{"equation": "MoO₂Cl₂ → MoOCl* + O* + Cl*, in which further bonds part too", "doubts": ["Some of these results are doubtful; see the notes after them."], "r²SCAN+rVV10": {"reaction_energy_eV": -6.15}, "notes_on_the_results": {"doubts": ["Another proposed path, which might be lower, came to nothing in DFT.", "One of its bonds parts where no saddle was located, so its saddle is that of another stage.", "Bonds other than its own changed too, and the energies include that."]}}], "notes_on_the_results": {"doubts": ["The bound molecule has a bond far longer than in the gas (Mo–Cl, by 27%), so it's only loosely called whole.", "The single point of the bound molecule has a force of 0.18 eV/Å, where the run that made its structure had 0.02. That run had no spin, and the single point has moments."]}}, "SiO₂": "It isn't given here."}, "inhibitor_on_the_clean_surfaces": {"Mo(110)": {"cell": "1.12 nm², 64 atoms before the gas, 3×3 k-points and 510 eV", "whole_molecule": {"held_by": "7 bonds between its C and the face's Mo and 2 bonds between its N and the face's Mo", "shortest_distances_Å": {"its C to the face's Mo": 2.12, "its N to the face's Mo": 2.11}, "its_most_stretched_bond": "C–C, by 8%", "bader_charge_of_the_bound_molecule_e": -1.12, "binding_energy_eV": {"r²SCAN+rVV10": -3.68, "rev-vdW-DF2": -3.39, "optB88-vdW": -3.26, "spread": "0.42 eV (11%)"}, "vibrations": "calculated", "desorption": {"log10_prefactor_per_second_at_400_C": 18.8, "log10_rate_constant_per_second": {"r²SCAN+rVV10": [-16.1, -8.3, -3.3], "rev-vdW-DF2": [-13.3, -6.1, -1.6], "optB88-vdW": [-12.0, -5.1, -0.7], "spread": [4.1, 3.2, 2.6]}}}, "fastest_reaction_by_r²SCAN+rVV10_at_400_C": {"equation": "IMe → C₅H₇N₂* + H*, by C–H scission", "doubts": ["Some of these results are doubtful; see the notes after them."], "sort": "scission of one of its C–H bonds", "lengths_at_its_top_Å": {"C–H, parting": 1.51}, "bader_charge_of_the_gas's_atoms_at_its_end_e": -1.9, "barrier_eV": {"r²SCAN+rVV10": 0.97, "rev-vdW-DF2": 0.94, "optB88-vdW": 1.01, "spread": "0.07 eV (7%)"}, "top_eV": {"r²SCAN+rVV10": -2.71, "rev-vdW-DF2": -2.45, "optB88-vdW": -2.25, "spread": "0.46 eV (17%)"}, "reaction_energy_eV": {"r²SCAN+rVV10": -4.09, "rev-vdW-DF2": -3.69, "optB88-vdW": -3.46, "spread": "0.63 eV (15%)"}, "vibrations": "calculated", "log10_prefactor_per_second_at_400_C": 12.9, "notes_on_the_results": {"doubts": ["By r²SCAN+rVV10 at 400 °C its H could return within a second, so its rate holds only if that H is carried off.", "Its reaction energy is that of a lower form of the product, to which no way was calculated."]}}, "log10_rate_of_the_fastest_reaction_per_site_per_second": {"r²SCAN+rVV10": [4.8, 5.3, 5.3], "rev-vdW-DF2": [5.0, 5.3, 5.3], "optB88-vdW": [4.6, 5.3, 5.3], "spread": [0.4, 0.0, 0.0]}}, "SiO₂": {"cell": "1.45 nm², 101 atoms before the gas, 1×1 k-points and 540 eV", "whole_molecule": "No adsorbed state in which it stays whole is given.", "fastest_reaction_by_r²SCAN+rVV10_at_400_C": {"equation": "O–H* + IMe → O* and (IMe·H)*", "doubts": ["Some of these results are doubtful; see the notes after them."], "sort": "protonation of its carbene by the face's O–H", "bader_charge_of_the_gas's_atoms_at_its_end_e": 0.66, "reaction_energy_eV": {"r²SCAN+rVV10": -2.14, "rev-vdW-DF2": -2.17, "optB88-vdW": -2.38, "HSE06-D3(BJ)": -2.19, "ωB97M-V": -2.01, "spread": "0.37 eV (17%)"}, "vibrations": "calculated", "notes_on_the_results": {"doubts": ["No barrier was found on the path to its product. By r²SCAN+rVV10 at 400 °C its product mostly falls back, so its rate rests on the assumed further step, and would be higher if that is quicker."]}}, "log10_rate_of_the_fastest_reaction_per_site_per_second": {"r²SCAN+rVV10": [5.4, 2.7, 0.0], "rev-vdW-DF2": [5.4, 3.0, 0.2], "optB88-vdW": [5.4, 4.5, 1.5], "HSE06-D3(BJ)": [5.4, 3.1, 0.3], "ωB97M-V": [5.2, 1.7, -0.8], "spread": [0.2, 2.8, 2.3]}, "notes_on_the_results": {"doubts": ["No bound state of the whole molecule was found, as the poses that DFT relaxed reacted."]}}}, "inhibitor_layers": {"Mo(110)": {"form": "a layer of C₅H₇N₂ from IMe, held by C–Mo and N–Mo bonds (IMe → C₅H₇N₂* + ½ H₂)", "molecules_in_the_cell": 4, "molecules_per_nm2": 2.6, "height_Å": 4.5, "bonds_to_the_face": {"C–Mo": {"for_each_molecule": 7.5, "mean_Å": 2.4}, "N–Mo": {"for_each_molecule": 1.5, "mean_Å": 2.15}}, "share_of_the_face_hidden_from_above": 0.88, "widest_opening_from_above_Å": 1.5, "widest_opening_with_one_missing_Å": 3.8, "energy_of_adding_the_first_eV": {"r²SCAN+rVV10": -3.37, "rev-vdW-DF2": -3.12, "optB88-vdW": -2.92, "spread": "0.45 eV (13%)"}, "loss_by_H₂": {"equation": "C₅H₇N₂* + H₂ → IMe + H*", "doubts": ["Some of these results are doubtful; see the notes after them."], "top_eV": {"r²SCAN+rVV10": 0.61, "rev-vdW-DF2": 0.67, "optB88-vdW": 0.69, "spread": "0.08 eV (13%)"}, "note": "In r²SCAN+rVV10 its top is crossed far faster than this, and the rate is set by the escape of what leaves.", "reaction_energy_with_the_by_product_adsorbed_eV": {"r²SCAN+rVV10": -0.88, "rev-vdW-DF2": -0.79, "optB88-vdW": -0.83, "spread": "0.09 eV (10%)"}, "reaction_energy_with_the_by_product_in_the_gas_eV": {"r²SCAN+rVV10": 2.07, "rev-vdW-DF2": 1.91, "optB88-vdW": 1.78, "spread": "0.29 eV (14%)"}, "the_same_with_the_product_settled_to_a_lower_form_which_the_rates_do_not_use_eV": {"r²SCAN+rVV10": 1.84, "rev-vdW-DF2": 1.67, "optB88-vdW": 1.53, "spread": "0.31 eV (17%)"}, "vibrations": "calculated", "notes_on_the_results": {"doubts": ["Its saddle is very loose, or another motion's.", "The layer is crowded, in that its weakest molecule gains 1.3 eV less than a lone one in r²SCAN+rVV10. Any one molecule's loss can relieve that, so a fast loss may only thin the layer."]}}}, "SiO₂": {"form": "a layer of C₅H₉N₂ from IMe, in place of some of the face's H (IMe + H* → C₅H₉N₂*)", "doubts": ["Some of these results are doubtful; see the notes after them."], "molecules_in_the_cell": 1, "molecules_per_nm2": 0.7, "height_Å": 2.6, "share_of_the_face_hidden_from_above": 0.25, "widest_opening_from_above_Å": 9.8, "face's_protons_left_in_the_cell": {"O–H": 5}, "energy_of_adding_the_first_eV": {"r²SCAN+rVV10": -2.24, "rev-vdW-DF2": -2.24, "optB88-vdW": -2.5, "HSE06-D3(BJ)": -2.26, "ωB97M-V": -2.17, "spread": "0.33 eV (15%)"}, "notes_on_the_results": {"doubts": ["The layer that we call full hides 25% of the face, not counting the face's own groups, and has an opening 9.8 Å wide. One more molecule can be added, and only our criterion on its energy stops the layer there."]}}}, "precursor_on_a_full_layer": {"Mo(110)": {"cell": "1.54 nm², with 144 atoms in the slab and its layer, 2×2 k-points and a cutoff of 540 eV", "doubts": ["Some of these results are doubtful; see the notes after them."], "not_searched": ["No further reaction was searched, since in the learned potential the precursor reacts freely with the face itself."], "whole_molecule": {"held_by": "bonding of its Mo to the face's Mo, bonding of its O to the face's Mo and bonding of its Cl to the face's Mo", "shortest_distances_Å": {"its O to the face's Mo": 2.05, "its Mo to the face's Mo": 2.76}, "height_of_its_Mo_above_the_undisturbed_layer's_highest_heavy_atom_Å": -1.9, "bader_charge_of_the_bound_molecule_e": -1.65, "binding_energy_eV": {"r²SCAN+rVV10": -1.79, "rev-vdW-DF2": -1.46, "optB88-vdW": -1.53, "spread": "0.33 eV (18%)"}, "vibrations": "estimated", "desorption": {"log10_prefactor_per_second_at_400_C": 18.2, "log10_rate_constant_per_second": {"r²SCAN+rVV10": [1.9, 5.6, 7.9], "rev-vdW-DF2": [5.2, 8.1, 9.9], "optB88-vdW": [4.4, 7.5, 9.5], "spread": [3.3, 2.5, 2.0]}}}, "fastest_reaction_by_r²SCAN+rVV10_at_400_C": {"equation": "MoO₂Cl₂ → MoO₂Cl* + Cl*", "doubts": ["Some of these results are doubtful; see the notes after them."], "sort": "scission of its Mo–Cl bond", "lengths_at_its_top_Å": {"Mo–Cl, parting": 2.52}, "barrier_eV": {"r²SCAN+rVV10": 0.16, "rev-vdW-DF2": 0.16, "optB88-vdW": 0.17, "spread": "0.01 eV (6%)"}, "top_eV": {"r²SCAN+rVV10": -1.63, "rev-vdW-DF2": -1.3, "optB88-vdW": -1.36, "spread": "0.33 eV (20%)"}, "reaction_energy_eV": {"r²SCAN+rVV10": -3.55, "rev-vdW-DF2": -3.13, "optB88-vdW": -3.24, "spread": "0.42 eV (12%)"}, "vibrations": "from the clean face and estimated", "log10_prefactor_per_second_at_400_C": 13.2, "notes_on_the_results": {"doubts": ["Its saddle wasn't followed down to the reactants and the products.", "The search moved inhibitors by up to 1.5 Å across the face, and the energies include that. No barrier to those moves was calculated, so the layer may block more than this shows."]}}, "log10_rate_of_the_fastest_reaction_per_site_per_second": {"r²SCAN+rVV10": [4.2, 4.2, 4.1], "rev-vdW-DF2": [4.2, 4.2, 3.9], "optB88-vdW": [4.2, 4.2, 4.1], "spread": [0.0, 0.0, 0.2]}, "notes_on_the_results": {"doubts": ["The search moved inhibitors by up to 1.8 Å across the face, and the energies include that. No barrier to those moves was calculated, so the layer may block more than this shows."]}}, "SiO₂": {"note": "These take the layer as given, though r²SCAN+rVV10 doesn't show it to stay at 400 or 550 °C.", "cell": "1.45 nm², with 116 atoms in the slab and its layer, 1×1 k-points and a cutoff of 540 eV", "doubts": ["Some of these results are doubtful; see the notes after them."], "not_searched": ["No attack on the inhibitor was searched, since none of the usual sorts suits it and this precursor."], "whole_molecule": {"held_by": "bonding of its Mo to the face's O and hydrogen bonding of its Cl to the face's H", "shortest_distances_Å": {"its Cl to the face's H": 2.24, "its Mo to the face's O": 2.06}, "height_of_its_Mo_above_the_undisturbed_layer's_highest_heavy_atom_Å": 0.6, "bader_charge_of_the_bound_molecule_e": -0.18, "binding_energy_eV": {"r²SCAN+rVV10": -1.49, "rev-vdW-DF2": -1.26, "optB88-vdW": -1.42, "HSE06-D3(BJ)": -1.56, "ωB97M-V": -1.52, "spread": "0.30 eV (20%)"}, "vibrations": "estimated", "desorption": {"log10_prefactor_per_second_at_400_C": 17.6, "log10_rate_constant_per_second": {"r²SCAN+rVV10": [3.2, 6.4, 8.4], "rev-vdW-DF2": [5.5, 8.2, 9.9], "optB88-vdW": [3.9, 7.0, 8.9], "HSE06-D3(BJ)": [2.6, 5.9, 8.0], "ωB97M-V": [3.0, 6.2, 8.3], "spread": [2.9, 2.3, 1.9]}}}, "fastest_reaction_by_r²SCAN+rVV10_at_400_C": {"equation": "O–H* + MoO₂Cl₂ → O–MoO₂Cl* + HCl", "doubts": ["Some of these results are doubtful; see the notes after them."], "sort": "exchange of its Cl with the face's O–H", "lengths_at_its_top_Å": {"O–H, parting": 1.31, "H–Cl, forming": 1.46, "Mo–O, forming": 1.99}, "barrier_eV": {"r²SCAN+rVV10": 1.26, "rev-vdW-DF2": 1.22, "optB88-vdW": 1.14, "HSE06-D3(BJ)": 1.27, "ωB97M-V": 1.34, "spread": "0.20 eV (16%)"}, "top_eV": {"r²SCAN+rVV10": -0.23, "rev-vdW-DF2": -0.04, "optB88-vdW": -0.28, "HSE06-D3(BJ)": -0.28, "ωB97M-V": -0.18, "spread": "0.24 eV (104%)"}, "reaction_energy_with_the_by_product_in_the_gas_eV": {"r²SCAN+rVV10": -0.06, "rev-vdW-DF2": 0.03, "optB88-vdW": -0.1, "HSE06-D3(BJ)": -0.18, "ωB97M-V": -0.09, "spread": "0.21 eV"}, "desorption_barrier_of_the_by_product_eV": {"r²SCAN+rVV10": 0.27, "rev-vdW-DF2": 0.21, "optB88-vdW": 0.33, "HSE06-D3(BJ)": 0.25, "ωB97M-V": 0.26, "spread": "0.12 eV (44%)"}, "vibrations": "calculated and estimated", "log10_prefactor_per_second_at_400_C": 13.2, "notes_on_the_results": {"doubts": ["Other bonds changed too, or an inhibitor was pushed up, and the energies include that."]}}, "log10_rate_of_the_fastest_reaction_per_site_per_second": {"r²SCAN+rVV10": [1.0, 1.5, 1.2], "rev-vdW-DF2": [0.2, 0.1, 0.0], "optB88-vdW": [2.0, 1.8, 1.4], "HSE06-D3(BJ)": [0.9, 1.9, 1.5], "ωB97M-V": [0.3, 1.1, 0.8], "spread": [1.8, 1.8, 1.5]}, "notes_on_the_results": {"doubts": ["A proton of the surface has already moved in the bound state, from which no path was searched, so a barrier from it is an upper limit, and a rate that waits on it a lower one.", "Other bonds changed too, or an inhibitor was pushed up, and the energies include that."]}}}, "precursor_on_a_layer_with_one_molecule_missing": {"Mo(110)": {"cell": "1.54 nm², with 130 atoms in the slab and its layer, 2×2 k-points and a cutoff of 540 eV", "not_searched": ["No further reaction was searched, since in the learned potential the precursor reacts freely with the face itself."], "whole_molecule": {"held_by": "bonding of its Mo to the face's Mo, bonding of its O to the face's Mo and bonding of its Cl to the face's Mo", "shortest_distances_Å": {"its Mo to the face's Mo": 2.52}, "height_of_its_Mo_above_the_undisturbed_layer's_highest_heavy_atom_Å": -1.4, "bader_charge_of_the_bound_molecule_e": -2.38, "binding_energy_eV": {"r²SCAN+rVV10": -5.3, "rev-vdW-DF2": -4.76, "optB88-vdW": -4.77, "spread": "0.54 eV (10%)"}, "vibrations": "estimated", "desorption": {"log10_prefactor_per_second_at_400_C": 18.2, "log10_rate_constant_per_second": {"r²SCAN+rVV10": [-31.9, -20.7, -13.6], "rev-vdW-DF2": [-26.7, -16.6, -10.3], "optB88-vdW": [-26.7, -16.7, -10.3], "spread": [5.2, 4.1, 3.3]}}}, "fastest_reaction_by_r²SCAN+rVV10_at_400_C": {"equation": "MoO₂Cl₂ → its products* (Mo–Cl parted)", "doubts": ["Some of these results are doubtful; see the notes after them."], "sort": "the reaction of a pose as DFT relaxed it", "reaction_energy_eV": {"r²SCAN+rVV10": -5.35, "rev-vdW-DF2": -4.8, "optB88-vdW": -4.83, "spread": "0.55 eV (10%)"}, "vibrations": "estimated", "notes_on_the_results": {"doubts": ["No barrier was found on the path to its product, so its rate is an upper limit.", "That nothing hinders its way from the gas is the learned potential's finding alone."]}}, "log10_rate_of_the_fastest_reaction_per_site_per_second": {"r²SCAN+rVV10": [4.2, 4.2, 4.1], "rev-vdW-DF2": [4.2, 4.2, 4.1], "optB88-vdW": [4.2, 4.2, 4.1], "spread": [0.0, 0.0, 0.0]}}, "SiO₂": "The cell holds one molecule, so this is the clean surface."}, "comparison": {"about": "These are calculated steps on ideal slabs, and no forecast of whether or where a film grows, even where the methods agree. A rule that we built on such steps called 22 of 50 published cases of selective deposition rightly (44%), where always saying “no selectivity” gets 25. What follows comes from the same states as the rates above. The precursor's uptake is how often an empty site gains it for at least a second. Where the bound molecule stays that long, every collision is assumed to count, less any that a calculated saddle before that state turns back. Otherwise it's the collisions times the chance of its likeliest reaction that leaves its central atom there. It has a range where a product can fall back or carry that atom off, or where the whole molecule, if it ignored its neighbours, would fill most sites but leaves within a second, as the further step that uses that state up takes a second or no time. Where r²SCAN+rVV10 has a by-product leave within that second, its calculated exit is the further step, and gives no range. By our own criterion the inhibitor stays where a lone molecule takes the layer's form within 100 s at 100 Pa, and then can't return to the gas within a second. A form that loses an H to a metal, or an acidic one to a bare metallic nitride's N or a metal's adsorbed O (whose hop to the metal is assumed), stays instead unless it's over 0.2 eV uphill in free energy, with that H adsorbed or gone as H₂ at 0.1 Pa, and always where we lack the H's energy. The layer is then taken to be complete, unless heat removes one of its molecules, or takes one over the top of a scission on a metal (other than a β hydrogen's), within a second, which may only thin it, and the precursor then has no rate. Nor has it where a form that wouldn't last crosses such a top, or loses one of two fragments other than H, sooner than it returns to the gas. Otherwise, where no form stays the surface is taken to be clean, though a few molecules may still break there, and where only another form does, whose layer wasn't calculated, the precursor has no rate. A layer is full by our own cut-off on what a further molecule gains, and a missing molecule's site is as it was before the inhibitor came. Further bonds, cross-links and reactions of a molecule's leftover ligands are left out, and only a few sorts of loss were searched. A form that has given off a by-product is assumed not to return, though on a hydroxylated oxide it might, by taking a neighbouring OH's proton.", "the_inhibitor's_fate": {"Mo(110)": {"note": "These leave out its decomposition, which has no calculated rate.", "r²SCAN+rVV10": ["stays unless it decomposes", "stays unless it decomposes", "stays unless it decomposes"], "rev-vdW-DF2": ["stays unless it decomposes", "stays unless it decomposes", "stays unless it decomposes"], "optB88-vdW": ["stays unless it decomposes", "stays unless it decomposes", "stays unless it decomposes"]}, "SiO₂": {"note": "These leave out its decomposition, which has no calculated rate.", "r²SCAN+rVV10": ["stays", "doesn't stay", "doesn't stay"], "rev-vdW-DF2": ["stays", "doesn't stay", "doesn't stay"], "optB88-vdW": ["stays", "has no known fate (its layer's energies and a lone molecule's disagree)", "doesn't stay"], "HSE06-D3(BJ)": ["stays", "doesn't stay", "doesn't stay"], "ωB97M-V": ["stays", "doesn't stay", "doesn't stay"]}}, "at_400_C": {"the inhibitor": "By r²SCAN+rVV10, on Mo(110) the inhibitor stays unless it decomposes, and on SiO₂ it doesn't stay. On Mo(110) no rate is given for the layer's loss by heat. By optB88-vdW, on SiO₂ it has no known fate (its layer's energies and a lone molecule's disagree). The film's own surface is like Mo(110), so in this model further doses of the inhibitor would fare on the film as they do there."}}, "run_times": {"about": "Measured hours of all the calculations that this pair draws on, most of which other records share. A card is a GPU.", "programs": ["dft", "dft", "PET-MAD-S 1.6.0", "simple-dftd3 1.7"], "r²SCAN+rVV10": {"core_hours": 793.06}, "rev-vdW-DF2": {"core_hours": 117.7}, "optB88-vdW": {"core_hours": 104.83}, "HSE06-D3(BJ)": {"core_hours": 18.91, "card_hours": 0.02}, "ωB97M-V": {"core_hours": 21.25, "card_hours": 0.04}, "searches, and other runs": {"core_hours": 228.66, "card_hours": 0.12}}}